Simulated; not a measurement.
{"formula": "Cd2Si2As3P", "space_group": "C2", "property": "large polarons", "method": {"name": "r²SCAN, by Fröhlich's model and Feynman's solution of it, from the band masses, the Born charges and the vibrations at Γ", "program": "dft", "known_error": "In our tests on six simple semiconductors and halides, the electrons' coupling lay within 20% of the value that follows from measurements in five (listed by Devreese, arXiv:cond-mat/0004497) and was half of it in CuCl (whose measured phonon we took from memory), and holes, edges of d or f bands and compounds of Pb, Bi or Po weren't tested."}, "notes": ["Spin–orbit coupling is left out. Where an edge is made of the levels of As, other than s levels, it can change that carrier's mass severalfold, and the other values change with the mass.", "Masses are in electron masses, at the polar phonons' energy from each band edge, and α is the Fröhlich coupling. The model leaves out short-range forces, which can trap a carrier whatever its α.", "The remaining notes are on the crystal's structure and ground state.", "The gap in r²SCAN is typically 20 to 30% too narrow, by our tests."], "caution": "Some of these results are doubtful; see the notes after them.", "structure": {"cell": {"a": 12.241, "b": 5.881, "c": 5.842, "beta": 117.92}, "sites": [["Cd", "4c", 0.1211, 0, 0.8629], ["Si", "4c", 0.123, 0.5133, 0.3782], ["As", "2a", 0, 0.3008, 0], ["As", "4c", 0.2497, 0.7608, 0.2889], ["P", "2b", 0, 0.7117, 0.5]], "relaxed_in": "r²SCAN", "starting_structure": "a calculated one from the Open Quantum Materials Database"}, "values": {"electron_frohlich_coupling": 0.137, "electron_polaron_binding_meV": 4.2, "electron_polaron_mass_m_e": 0.15, "hole_frohlich_coupling": 0.193, "hole_polaron_binding_meV": 5.8, "hole_polaron_mass_m_e": 0.25, "mean_longitudinal_polar_phonon_meV": 30}, "ground_state": {"method": "r²SCAN", "program": "dft", "energy_above_hull_meV_per_atom": 3, "magnetic_order": "none"}, "notes_on_the_results": {"notes": ["ε∞ is 10.92 and ε₀ is 13.4, and 1/ε∞ − 1/ε₀, as a mean over directions, is 0.0171. The longitudinal polar modes that screen most lie between 15 and 57 meV. One mean stands for them only roughly.", "Electrons, at Γ: the conductivity mass is 0.15, and α uses ⟨√m⟩² = 0.13. Summed over the polar modes, α is 0.14, and with a mean phonon of 30 meV the length √(ħ/2mω) is 30.8 Å. The polaron is bound by 4.2 meV, and its mass is 0.15.", "Holes, at Γ: the conductivity mass is 0.24, and α uses ⟨√m⟩² = 0.26. Summed over the polar modes, α is 0.19, and with a mean phonon of 30 meV the length √(ħ/2mω) is 22.2 Å. The polaron is bound by 5.8 meV, and its mass is 0.25. With the band's anisotropy, the coupling adds to the polaron's mass, to first order, as α = 0.23 would in a round band. By direction and band, the masses run from about 0.092 to 0.53 or more, so one mass stands for them only roughly.", "Each band within 0.12 eV of an edge is calculated out to 0.4 Å⁻¹ from it, and interpolated smoothly between the calculated directions. The conductivity mass is from the carriers' mean squared speed in those bands, by Boltzmann's weights. Their kT is set to two fifths of the phonons' energy, so that a parabolic band's current would be carried at that energy.", "For the coupling and the range of masses, a band is taken as a parabola in each direction, which understates α and the polaron's mass where it flattens further out. Where it doesn't reach the phonons' energy, the parabola is fitted where it comes nearest to that, and is rough. In the coupling, a split-off band counts by its Boltzmann factor at 300 K, or is left out if it's over 0.04 eV away and flat in some direction. A polaron's mass is the conductivity mass times the factor that Feynman's whole solution gives for the ellipsoid that best fits its band.", "With so narrow a calculated gap, ε∞ and a light band's mass can be far off, and the polarons' values with them."]}, "run_times": {"this_property": ["r²SCAN DFPT Γ-point phonons, permittivity and Born charges with their ground state (8 atoms, 135 k-points, 320-point k-mesh for the field's response in a reduced basis): 6.2 min on 16 vCPUs (AMD EPYC).", "r²SCAN single point with band energies, 4 runs (8 atoms, 60 k-points): from 10 s (bands at 10 k-points) to 30 s (bands at 105 k-points) on 4 vCPUs, summing to 73 s.", "Together these used 1.7 vCPU-hours."]}}